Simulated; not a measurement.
{"formula": "Cs5AuPoO2", "space_group": "P4/mmm", "property": "Mössbauer parameters", "of": {"nucleus": "197Au"}, "method": {"name": "r²SCAN+rVV10", "program": "dft", "known_error": "Those of linear gold(I) were 11 to 38% too small, and those of square-planar gold(III) up to 1.9 mm/s off, most of all where the measured one is near zero."}, "notes": ["Spin–orbit coupling is left out, which can move the gradients at and beside Au and Po. In our tests it moved some heavy elements' by next to nothing, and Bi's in Bi₂Se₃ by over half.", "The line was fitted to shifts from −1.47 to +2.45 mm/s, so one outside that range may be further off.", "The remaining notes are on the crystal's structure and ground state.", "Nearly all the compounds of Po from which the hull is built are copies of like elements' compounds, so a missing competing phase is likelier than usual.", "In our tests on compounds of Rh, Ir, Pd, Pt or Au with oxygen or a halogen, the gap in r²SCAN+rVV10 was typically 30 to 50% narrower than HSE06's, which may itself be too wide."], "structure": {"cell": {"a": 5.954, "c": 9.752}, "sites": [["Cs", "1a", 0, 0, 0], ["Cs", "4i", 0, 0.5, 0.2734], ["Au", "1b", 0, 0, 0.5], ["Po", "1c", 0.5, 0.5, 0], ["O", "2g", 0, 0, 0.2947]], "relaxed_in": "r²SCAN+rVV10", "starting_structure": "a guess, made by putting other elements into another crystal's structure, with its cell estimated from like compounds, by learned potentials and a fit to DFT's volumes"}, "values": {"sites": {"Au": {"isomer_shift_mm_per_s": null, "quadrupole_splitting_mm_per_s": -6.52, "Vzz_1e21_V_per_m2": -61.4, "asymmetry": 0, "Vzz_axis": "along c (towards a neighbouring O)"}}}, "ground_state": {"method": "r²SCAN+rVV10", "program": "dft", "energy_above_hull_meV_per_atom": 0, "magnetic_order": "none"}, "notes_on_the_results": {"notes": ["The parameters are for atoms at rest. Velocities are for the γ ray of 77.3 keV. The splitting has the sign of eQVzz, for the ground level's tabulated quadrupole moment Q of +547 mb (Stone, IAEA, INDC(NDS)-0833, 2021).", "At Au the isomer shift comes out as +4.57 mm/s.", "By Löwdin's projections in the DFT code, Au's d orbitals hold 9.44 electrons, and dxy + dx²−y² − (dxz + dyz)/2 − dz² is +0.42, with z along the axis of Vzz. These counts move charge from anions to cations, so they compare only between sites with like neighbours, and to about 0.03 electron. A positive imbalance makes Vzz more positive, but uneven p orbitals, which aren't counted, often outweigh it.", "The isomer shift is against a source in Pt, from the density at the nucleus by a straight line that is fitted to the measured shifts of 12 sites. It misses those by nearly a fifth of their range, so the shift isn't given as a value."]}, "run_times": {"this_property": ["r²SCAN+rVV10 single point with electric field gradients (9 atoms, 128 k-points): 14 s on 4 vCPUs (Intel Xeon).", "r²SCAN+rVV10 single point (9 atoms, 128 k-points): 56 s on 4 vCPUs (Intel Xeon).", "Together these used 4.7 vCPU-minutes."]}}